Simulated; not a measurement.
{"formula": "K3HCl2", "space_group": "Immm", "property": "spin–orbit splittings at the band edges", "method": {"name": "r²SCAN with spin–orbit coupling", "program": "dft", "known_error": "In our tests on 11 semiconductors with no atom heavier than tellurium, r²SCAN's split-off energies were typically 5% under the measured ones (in Carrier and Wei, arXiv:cond-mat/0403409), while its gaps are usually too narrow, and its spin splittings have had only one test against measurement (Sakano et al., arXiv:1205.3005)."}, "notes": ["The bands, and so the gap, were made self-consistent with spin–orbit coupling, with no atom moved.", "The crystal has an inversion, which with time reversal keeps every level twofold, so no band's spins are split.", "Coordinates of k are in the reciprocal axes of the conventional cell.", "The remaining notes are on the crystal's structure and ground state.", "The gap in r²SCAN+rVV10 is typically 20 to 30% too narrow, by our tests."], "structure": {"cell": {"a": 4.267, "b": 6.137, "c": 12.896}, "sites": [["K", "2a", 0, 0, 0], ["K", "4i", 0, 0, 0.3474], ["H", "2d", 0.5, 0, 0.5], ["Cl", "4j", 0.5, 0, 0.1704]], "relaxed_in": "r²SCAN+rVV10", "starting_structure": "a calculated one from the Alexandria database"}, "values": {"r²SCAN_gap_without_the_coupling_eV": 4.61, "r²SCAN_gap_with_the_coupling_eV": 4.61, "valence_top_at": "zone-boundary point k = (0.5, 0.5, 0.5)", "conduction_bottom_at": "zone-boundary point k = (0, 0.5, 0.5)", "valence_spin_splitting_meV": 0, "valence_spin_splitting_coefficient_α_eV_Å": 0, "conduction_spin_splitting_meV": 0, "conduction_spin_splitting_coefficient_α_eV_Å": 0}, "ground_state": {"method": "r²SCAN+rVV10", "program": "dft", "energy_above_hull_meV_per_atom": 16, "magnetic_order": "none"}, "notes_on_the_results": {"notes": ["Without the coupling, neither edge is a threefold level that lies clear of the other bands, so no split-off energy is given."]}, "run_times": {"this_property": ["r²SCAN single point, 2 runs (6 atoms): 7 s (72 k-points) and 15 s (240 k-points) on 4 vCPUs (Intel Xeon).", "r²SCAN single point with band energies, 2 runs (6 atoms, 72 k-points): 9 s (bands at 25 k-points) and 14 s (bands at 80 k-points) on 4 vCPUs (Intel Xeon).", "r²SCAN+SOC single point with band energies (6 atoms, 72 k-points, with a search for the band edges over many further k-points): 7 s on 16 vCPUs (Intel Xeon).", "Together these used 4.9 vCPU-minutes."]}}